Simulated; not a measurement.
{"material": "amorphous Al₂Be₂O₅ on monolayer MoS₂", "family": "amorphous insulators on monolayer channels", "design": {"channel": "MoS2", "host": "Al", "guest": "Be", "share": 0.5, "nitrogen": 0}, "what": "one cell of amorphous Al₂Be₂O₅", "formula": "Al30Be30O75", "method": "Quenched from the melt with the learned potential PET-MAD, which also gave the vibrations, and relaxed with its cell in r²SCAN (our DFT code). The gap with vibrations is from one snapshot, so its difference from the gap at rest is noisy. A gap is at Γ. It passes over one filled level for every 20 anions, and up to as many empty ones that are spread over fewer than ten atoms. The optical permittivity is from r²SCAN in VASP.", "check_against_measurements": {"summary": "This method failed its check, against 20 barriers for holes by photoemission on MoS₂ and WS₂ of one or more layers. A change of insulator was 1.31 eV off (root mean square), where 0.5 was allowed and predicting no change gives 1.28. The values were 1.0 eV off, and the worst, one each of TiO₂ and ZnO, 2.5 eV. Three changes of channel on silica were 0.95 eV off, against 0.57. Six conduction edges by internal photoemission were from 0.4 eV too low to 1.4 eV too high. These figures are from before hydrogen was tethered to the anions in the melt. The channel's gap, which the barrier for electrons subtracts, is unchecked, as are the density, the permittivity and the bonds.", "properties": {}}, "caveats": ["By our own rule, a cell is partly crystallised if its cations' strongest Bragg peak is over half a perfect crystal's. Glassy ones have 0.15 to 0.4 of it, and some lie between.", "The hybrid's gaps of these glasses can miss those of real films by about 2 eV either way. Silica's is 9.9 eV against a measured 8.9 (Afanas'ev and Stesmans, 2000)."], "quench_ps": 14.1, "partly_crystallised": false, "density_g_cm3": 2.58, "optical_permittivity_zz": 2.556, "gap_ev": {"r2scan": 4.566, "hse06": 5.676, "dielectric_dependent_pbe0": 7.826, "dielectric_dependent_pbe0_with_vibrations": 7.605}, "cations": {"Al": {"anions_around": 4.2, "median_bond_angstrom": 1.786}, "Be": {"anions_around": 3.333, "median_bond_angstrom": 1.57}}, "largest_force_left_ev_angstrom": 0.029, "structure_from_learned_potential": {"lattice_angstrom": [[11.386, 0.0, 0.0], [0.0, 11.386, 0.0], [0.0, 0.0, 11.386]], "sites_fractional": [["O", 0.7257, 0.2061, 0.4412], ["O", 0.7856, 0.1874, 0.6874], ["O", 0.1869, 0.6384, 0.458], ["Be", 0.095, 0.5447, 0.1087], ["O", 0.1434, 0.3828, 0.5908], ["Al", 0.5109, 0.3203, 0.4765], ["Al", 0.0905, 0.0837, 0.503], ["O", 0.7741, 0.4995, 0.3865], ["O", 0.7995, 0.9021, 0.2525], ["O", 0.3064, 0.5317, 0.6896], ["O", 0.2082, 0.0653, 0.1439], ["Al", 0.8354, 0.2097, 0.115], ["Al", 0.9082, 0.4932, 0.4614], ["O", 0.8589, 0.6086, 0.8515], ["Al", 0.085, 0.1082, 0.2266], ["Al", 0.3128, 0.9106, 0.5106], ["O", 0.3101, 0.1356, 0.918], ["Al", 0.8833, 0.6254, 0.0076], ["O", 0.3731, 0.6697, 0.3091], ["Be", 0.0677, 0.7014, 0.4613], ["Al", 0.2513, 0.2674, 0.595], ["O", 0.7158, 0.9961, 0.796], ["Be", 0.5897, 0.1839, 0.0603], ["O", 0.5804, 0.5618, 0.9526], ["O", 0.4808, 0.8807, 0.2074], ["Al", 0.3734, 0.7678, 0.1926], ["O", 0.9907, 0.8626, 0.1699], ["O", 0.2409, 0.1645, 0.4737], ["Be", 0.3715, 0.4351, 0.7974], ["O", 0.4218, 0.7224, 0.0572], ["O", 0.8038, 0.7178, 0.0998], ["O", 0.35, 0.5232, 0.9053], ["Al", 0.219, 0.3426, 0.202], ["O", 0.3705, 0.775, 0.5521], ["Be", 0.5964, 0.434, 0.6882], ["O", 0.9714, 0.0411, 0.6241], ["O", 0.4536, 0.6818, 0.7665], ["Be", 0.487, 0.9448, 0.3254], ["Be", 0.7094, 0.616, 0.3481], ["Al", 0.8466, 0.7589, 0.7914], ["Be", 0.3277, 0.623, 0.8008], ["Be", 0.7126, 0.8742, 0.3506], ["Be", 0.2428, 0.0199, 0.6701], ["O", 0.7491, 0.3034, 0.2024], ["O", 0.9959, 0.2752, 0.7263], ["Al", 0.9433, 0.9127, 0.3229], ["Be", 0.191, 0.4506, 0.7022], ["O", 0.8519, 0.8147, 0.6491], ["O", 0.0826, 0.4868, 0.7902], ["O", 0.107, 0.2839, 0.9173], ["O", 0.3353, 0.2722, 0.1305], ["O", 0.6063, 0.0661, 0.6072], ["O", 0.5993, 0.9263, 0.9592], ["Al", 0.6844, 0.4154, 0.2828], ["O", 0.5468, 0.3136, 0.0299], ["Be", 0.0478, 0.356, 0.8154], ["O", 0.1991, 0.1486, 0.6956], ["Al", 0.7357, 0.0073, 0.9488], ["O", 0.0033, 0.7713, 0.8253], ["Al", 0.7648, 0.2852, 0.5657], ["Be", 0.0482, 0.3321, 0.025], ["Be", 0.7741, 0.5077, 0.8086], ["O", 0.0357, 0.6102, 0.0056], ["O", 0.9356, 0.0774, 0.879], ["Be", 0.4404, 0.3559, 0.1069], ["O", 0.1728, 0.9542, 0.5575], ["O", 0.9437, 0.6418, 0.5005], ["Al", 0.4359, 0.5793, 0.0201], ["O", 0.2306, 0.828, 0.1752], ["O", 0.3817, 0.3485, 0.5566], ["O", 0.031, 0.4415, 0.3797], ["Al", 0.0999, 0.7699, 0.2263], ["Al", 0.8374, 0.7566, 0.5059], ["O", 0.4848, 0.1734, 0.433], ["O", 0.2467, 0.942, 0.7872], ["Al", 0.0761, 0.6252, 0.8535], ["Be", 0.2177, 0.9333, 0.0831], ["O", 0.6513, 0.5707, 0.2331], ["Be", 0.3622, 0.4833, 0.5742], ["O", 0.4123, 0.551, 0.4731], ["Be", 0.3396, 0.668, 0.4583], ["O", 0.6246, 0.3604, 0.5801], ["Be", 0.8177, 0.4001, 0.0025], ["O", 0.7466, 0.3976, 0.8855], ["Al", 0.5934, 0.4073, 0.9153], ["Al", 0.9275, 0.1385, 0.7402], ["Al", 0.217, 0.2197, 0.8328], ["O", 0.3436, 0.9495, 0.0124], ["O", 0.9148, 0.3151, 0.0314], ["O", 0.277, 0.3402, 0.7639], ["O", 0.1157, 0.9252, 0.9806], ["Be", 0.0551, 0.3031, 0.385], ["O", 0.7187, 0.1389, 0.0333], ["O", 0.3756, 0.0245, 0.6024], ["O", 0.2712, 0.4409, 0.3091], ["O", 0.5372, 0.4, 0.3423], ["O", 0.2108, 0.7016, 0.8379], ["Al", 0.4917, 0.9374, 0.0638], ["Be", 0.365, 0.1044, 0.4548], ["O", 0.8658, 0.9046, 0.4623], ["Al", 0.9781, 0.9993, 0.0045], ["Be", 0.6194, 0.8901, 0.8156], ["O", 0.1106, 0.6142, 0.2224], ["Al", 0.1551, 0.5327, 0.3514], ["Be", 0.7287, 0.6075, 0.1317], ["O", 0.7204, 0.7357, 0.4075], ["Be", 0.442, 0.7824, 0.6758], ["O", 0.1124, 0.2531, 0.2699], ["Be", 0.3062, 0.0019, 0.8919], ["O", 0.1241, 0.4154, 0.1035], ["O", 0.5094, 0.3981, 0.7864], ["O", 0.96, 0.1066, 0.1282], ["O", 0.492, 0.0964, 0.0952], ["O", 0.0411, 0.0334, 0.3535], ["O", 0.3699, 0.9774, 0.3847], ["O", 0.0463, 0.7957, 0.3701], ["O", 0.8064, 0.511, 0.0727], ["O", 0.6108, 0.9622, 0.3818], ["Al", 0.5934, 0.6471, 0.8175], ["Al", 0.3374, 0.1246, 0.0735], ["Al", 0.1453, 0.8439, 0.8496], ["O", 0.5145, 0.8882, 0.7224], ["Be", 0.499, 0.9967, 0.6479], ["Be", 0.0132, 0.321, 0.5956], ["O", 0.8448, 0.9183, 0.0103], ["Be", 0.8462, 0.8474, 0.133], ["O", 0.4297, 0.4852, 0.146], ["O", 0.8827, 0.3897, 0.57], ["O", 0.6928, 0.7661, 0.822], ["O", 0.0199, 0.2272, 0.4887], ["O", 0.6727, 0.5437, 0.7263], ["Al", 0.6203, 0.0982, 0.456], ["Be", 0.9012, 0.9352, 0.5904], ["Al", 0.4192, 0.5142, 0.3122], ["Be", 0.6996, 0.0854, 0.6994]]}, "structure_after_r2scan": {"lattice_angstrom": [[11.128, -0.021, 0.041], [-0.021, 11.56, -0.141], [0.041, -0.141, 11.409]], "sites_fractional": [["O", 0.7343, 0.1941, 0.4434], ["O", 0.7803, 0.1905, 0.6915], ["O", 0.1863, 0.6393, 0.458], ["Be", 0.0954, 0.5453, 0.1101], ["O", 0.1416, 0.3797, 0.5913], ["Al", 0.5099, 0.3171, 0.4684], ["Al", 0.0861, 0.0846, 0.506], ["O", 0.7703, 0.5023, 0.3895], ["O", 0.7963, 0.8985, 0.2565], ["O", 0.3073, 0.5276, 0.6866], ["O", 0.2101, 0.0645, 0.1474], ["Al", 0.8369, 0.2134, 0.1155], ["Al", 0.9046, 0.494, 0.4674], ["O", 0.8613, 0.6088, 0.8505], ["Al", 0.0853, 0.1092, 0.232], ["Al", 0.309, 0.9084, 0.5093], ["O", 0.3118, 0.1349, 0.9196], ["Al", 0.8822, 0.627, 0.0071], ["O", 0.378, 0.6726, 0.3069], ["Be", 0.0669, 0.7042, 0.4629], ["Al", 0.252, 0.2661, 0.5971], ["O", 0.7205, 0.9942, 0.7894], ["Be", 0.5917, 0.1878, 0.0574], ["O", 0.5808, 0.5591, 0.9473], ["O", 0.4839, 0.8828, 0.2018], ["Al", 0.3771, 0.7673, 0.1897], ["O", 0.9911, 0.8619, 0.1738], ["O", 0.2386, 0.1618, 0.4768], ["Be", 0.3735, 0.4338, 0.7913], ["O", 0.4184, 0.7155, 0.0546], ["O", 0.8004, 0.719, 0.0996], ["O", 0.3492, 0.521, 0.9], ["Al", 0.2175, 0.3442, 0.2049], ["O", 0.3702, 0.7763, 0.5507], ["Be", 0.5992, 0.4322, 0.6814], ["O", 0.9675, 0.0443, 0.63], ["O", 0.455, 0.6804, 0.7613], ["Be", 0.4841, 0.9433, 0.3233], ["Be", 0.7055, 0.6168, 0.3527], ["Al", 0.8481, 0.7571, 0.7918], ["Be", 0.3296, 0.6205, 0.798], ["Be", 0.7077, 0.8698, 0.3531], ["Be", 0.2397, 0.0183, 0.6707], ["O", 0.7489, 0.3059, 0.2042], ["O", 0.9932, 0.2762, 0.7305], ["Al", 0.9418, 0.9121, 0.3268], ["Be", 0.19, 0.4492, 0.7005], ["O", 0.8556, 0.8143, 0.6522], ["O", 0.0832, 0.4858, 0.7914], ["O", 0.1119, 0.2875, 0.9179], ["O", 0.3342, 0.2739, 0.1301], ["O", 0.6052, 0.0626, 0.6066], ["O", 0.6042, 0.935, 0.9555], ["Al", 0.684, 0.4197, 0.281], ["O", 0.5474, 0.314, 0.0229], ["Be", 0.0494, 0.3572, 0.8181], ["O", 0.1996, 0.1472, 0.6975], ["Al", 0.7478, 0.0141, 0.9413], ["O", 0.0049, 0.7694, 0.8289], ["Al", 0.7669, 0.2798, 0.5654], ["Be", 0.0504, 0.334, 0.0265], ["Be", 0.7797, 0.5057, 0.8039], ["O", 0.0384, 0.609, 0.0065], ["O", 0.9235, 0.0792, 0.8858], ["Be", 0.4409, 0.3564, 0.1039], ["O", 0.1668, 0.9543, 0.5578], ["O", 0.9418, 0.6429, 0.5017], ["Al", 0.4342, 0.5751, 0.0175], ["O", 0.2325, 0.8289, 0.175], ["O", 0.3791, 0.3505, 0.5479], ["O", 0.0285, 0.4404, 0.3835], ["Al", 0.1004, 0.77, 0.2282], ["Al", 0.8361, 0.7591, 0.508], ["O", 0.4852, 0.1695, 0.4312], ["O", 0.245, 0.9421, 0.7872], ["Al", 0.0772, 0.6242, 0.8546], ["Be", 0.2202, 0.9331, 0.0854], ["O", 0.6484, 0.5721, 0.2358], ["Be", 0.3613, 0.4838, 0.5669], ["O", 0.4145, 0.5539, 0.4699], ["Be", 0.3421, 0.6697, 0.4561], ["O", 0.6253, 0.3573, 0.5722], ["Be", 0.8188, 0.4023, 0.0012], ["O", 0.7523, 0.3995, 0.8815], ["Al", 0.5955, 0.4062, 0.9098], ["Al", 0.923, 0.1418, 0.7464], ["Al", 0.2227, 0.2198, 0.8331], ["O", 0.3467, 0.9506, 0.0107], ["O", 0.9149, 0.3168, 0.0316], ["O", 0.2796, 0.337, 0.7594], ["O", 0.1164, 0.9265, 0.9817], ["Be", 0.0534, 0.3032, 0.391], ["O", 0.7216, 0.1433, 0.03], ["O", 0.3743, 0.0203, 0.6019], ["O", 0.2707, 0.4453, 0.3086], ["O", 0.5341, 0.3975, 0.337], ["O", 0.2142, 0.7008, 0.8362], ["Al", 0.4975, 0.9465, 0.0633], ["Be", 0.3627, 0.1007, 0.4534], ["O", 0.8647, 0.9048, 0.4679], ["Al", 0.979, 0.0022, 0.0077], ["Be", 0.6208, 0.8908, 0.8158], ["O", 0.1082, 0.6159, 0.2246], ["Al", 0.1508, 0.5346, 0.3511], ["Be", 0.7263, 0.6094, 0.1335], ["O", 0.7165, 0.7366, 0.4106], ["Be", 0.4422, 0.7808, 0.6743], ["O", 0.1134, 0.2535, 0.2751], ["Be", 0.3073, 0.0021, 0.8923], ["O", 0.1228, 0.4169, 0.1084], ["O", 0.5125, 0.3946, 0.7801], ["O", 0.9618, 0.1106, 0.1302], ["O", 0.494, 0.1015, 0.0983], ["O", 0.0386, 0.0342, 0.3555], ["O", 0.3637, 0.9739, 0.3829], ["O", 0.0464, 0.7967, 0.3729], ["O", 0.8057, 0.5131, 0.0722], ["O", 0.6063, 0.9578, 0.385], ["Al", 0.5951, 0.6451, 0.8156], ["Al", 0.3373, 0.1273, 0.0752], ["Al", 0.1484, 0.8413, 0.8515], ["O", 0.5146, 0.8865, 0.7219], ["Be", 0.4985, 0.9914, 0.6474], ["Be", 0.0099, 0.3206, 0.5992], ["O", 0.8453, 0.9201, 0.0143], ["Be", 0.8451, 0.8481, 0.1343], ["O", 0.4299, 0.4844, 0.142], ["O", 0.8802, 0.3912, 0.5739], ["O", 0.6924, 0.7654, 0.8231], ["O", 0.014, 0.2266, 0.492], ["O", 0.6763, 0.5414, 0.7226], ["Al", 0.6217, 0.0936, 0.457], ["Be", 0.9004, 0.9353, 0.5966], ["Al", 0.4211, 0.5174, 0.3088], ["Be", 0.6988, 0.0844, 0.6984]]}, "run_times": ["r²SCAN and HSE06 on the channel in our DFT code, 2 runs (3 to 12 atoms): 8 to 30 s each on 16 vCPUs (AMD EPYC, Intel Xeon).", "melt, quench and vibrations of the glass with PET-MAD, 6 runs (135 atoms): 2,128 to 3,064 s each on 4 vCPUs (AMD EPYC).", "r²SCAN relaxation of the glass in our DFT code, 6 runs (135 atoms): 170 to 282 s each on 16 vCPUs (AMD EPYC, Intel Xeon).", "levels of the glass in our DFT code, once with HSE06 and twice with dielectric-dependent PBE0, 6 runs (135 atoms): 142 to 281 s each on 16 vCPUs (AMD EPYC, Intel Xeon).", "melt and quench of the film with PET-MAD, 16 runs (156 atoms): 2,187 to 2,995 s each on 4 vCPUs (AMD EPYC).", "relaxation of the sheet on the film with PET-MAD and D3, 16 runs (192 atoms): 535 to 878 s each on 4 vCPUs (AMD EPYC).", "r²SCAN+rVV10 relaxation of the stack in our DFT code, 16 runs (192 atoms): 55 to 105 s each on 16 vCPUs (AMD EPYC, Intel Xeon)."]}